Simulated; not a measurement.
{"material": "monolayer GeS on Ta(110)", "family": "contacts to monolayer semiconductors", "design": {"channel": "GeS", "contact": "Ta", "face": null}, "system": "monolayer GeS on Ta(110)", "channel": "GeS", "contact": "Ta", "contact_structure": "bcc", "contact_face": "(110)", "method": "One unstrained sheet on a slab of the contact, relaxed in r²SCAN+rVV10 by our DFT code, with 0.1 eV of Gaussian smearing, from a structure that the learned potential PET-MAD had chosen and relaxed. The Fermi level and the electrostatic potential are from r²SCAN+rVV10 single points in our DFT code. The work of separation is from r²SCAN+rVV10 single points on the whole and its two parts, in our DFT code. The free sheet's HSE06 band edges, from our DFT code, with corrections for spin–orbit coupling and the k-mesh from r²SCAN+rVV10 in VASP 6.6.1 (our patched build), are placed by the electrostatic potential at the sheet's innermost atoms. The values are the cells' weighted mean.", "check_against_measurements": {"summary": "Against published spectra of 18 monolayers on clean conductors (such as those of Bruix et al.), hole barriers were 0.20 eV off (root mean square, and 0.64 at worst), and the change from one channel to another 0.13 eV off, while three monolayer transistors' electron barriers (Xing et al. and Liu et al.) were 0.16 to 0.63 eV under the calculated ones. The change from one contact to another is much less sure: in those spectra it was 0.23 eV off, no better than predicting no change (0.20), and in devices, mostly of thicker flakes that were calculated as one sheet, it was 0.34 eV off against 0.42, a gain that rests on one laboratory's series, with only 5 of 14 large calculated changes measured at half their size or more. One more measured contact gave no result, as its relaxation didn't settle. A later comparison, with one spectrum each of MoSSe, WSSe, PtTe₂, phosphorene, arsenene and PbI₂ (such as that of Sakano et al.), was worse: their hole barriers were 0.38 eV off (0.73 for phosphorene), and a change of channel 0.41 eV, against 0.73 for predicting none. Beyond those, only the dichalcogenides of Mo and W, PtSe₂, InSe and GaSe were compared. The other properties, the metallic compounds and most of the other contacts weren't.", "properties": {"electron barrier": {"bar": "missed, with an error of 0.23 eV in a change of contact in spectra, against 0.20 for predicting no change, though it met the bar in devices and, over all the spectra, for a change of channel", "least_change_taken_as_resolved": "0.45 eV"}, "hole barrier": {"bar": "missed, with an error of 0.23 eV in a change of contact in spectra, against 0.20 for predicting no change, though it met the bar in devices and, over all the spectra, for a change of channel", "least_change_taken_as_resolved": "0.45 eV"}}, "failed": {"a barrier's change between two contacts, against spectra": "an error in a change of 0.23 eV, against a bar of 0.40 and 0.20 for predicting no change, though it beat that against devices"}}, "limits": "This is an ideal, clean and static contact to an undoped sheet, unlike a metal that is evaporated straight onto one. The free sheet's edges are moved rigidly, which leaves out the contact's screening of the gap and the mixing of their states. Barriers read from transistors can be far lower. Only pure Fe, Co and Ni have spin, and no charge density wave is looked for, though a contact's free top layer can relax into one. The sheet can shift one thin slab's work function by up to about 0.3 eV.", "caution": "Some of these results are doubtful; see the notes after them.", "definitions": "The electron barrier is the sheet's conduction edge less the Fermi level, and the hole barrier the Fermi level less its valence edge. The spacing is between the two facing planes of atoms. Each element of the sheet's lower face counts as a plane of its own, and the spacing is to the mean height of whichever lies lower. The work of separation parts the two without letting either relax.", "free_sheet": {"structure": "puckered", "lattice_A": [3.532, 4.607], "ionisation_energy_eV": 5.555, "electron_affinity_eV": 3.155}, "values": {"electron_barrier_eV": 1.281, "hole_barrier_eV": 1.118, "work_function_of_slab_underside_eV": 4.994, "vacuum_level_change_on_adding_sheet_eV": -0.243, "rigid_work_of_separation_J_per_m2": 5.231, "spacing_between_outer_planes_A": 1.98}, "cells": [{"contact_thickness": "4 planes", "contact_strains": [0.0044, -0.0157], "area_A2": 113.91, "weight": 0.5, "values": {"electron_barrier_eV": 1.399, "hole_barrier_eV": 1.0, "work_function_of_slab_underside_eV": 4.989, "vacuum_level_change_on_adding_sheet_eV": -0.202, "rigid_work_of_separation_J_per_m2": 5.566, "spacing_between_outer_planes_A": 2.094}, "largest_force_eV_per_A": 0.027, "structure_from_learned_potential": {"cell_A": [[-7.065, 4.607, 0.0], [-10.597, -9.213, 0.0], [0.0, 0.0, 26.532]], "symbols": ["Ge", "Ge", "S", "S", "Ge", "Ge", "S", "S", "Ge", "Ge", "S", "S", "Ge", "Ge", "S", "S", "Ge", "Ge", "S", "S", "Ge", "Ge", "S", "S", "Ge", "Ge", "S", "S", "Ta", "Ta", "Ta", "Ta", "Ta", "Ta", "Ta", "Ta", "Ta", "Ta", "Ta", "Ta", "Ta", "Ta", "Ta", "Ta", "Ta", "Ta", "Ta", "Ta", "Ta", "Ta", "Ta", "Ta", "Ta", "Ta", "Ta", "Ta", "Ta", "Ta", "Ta", "Ta", "Ta", "Ta", "Ta", "Ta", "Ta", "Ta", "Ta", "Ta", "Ta", "Ta", "Ta", "Ta", "Ta", "Ta", "Ta", "Ta", "Ta", "Ta", "Ta", "Ta", "Ta", "Ta", "Ta", "Ta", "Ta", "Ta", "Ta", "Ta"], "positions_A": [[-21.633, -3.727, 15.791], [-19.74, -1.212, 18.288], [-20.884, -3.801, 17.842], [-20.264, -0.747, 15.844], [-17.302, -3.411, 16.278], [-15.69, -1.588, 18.866], [-17.78, -2.824, 18.441], [-15.683, -1.613, 16.196], [-17.187, 0.275, 16.097], [-16.9, 4.134, 18.495], [-17.988, 0.582, 18.203], [-17.021, 4.463, 15.865], [-16.14, -5.788, 16.108], [-12.449, -2.119, 18.265], [-14.269, -3.36, 18.997], [-12.639, -2.405, 15.783], [-15.144, 1.831, 15.968], [-12.764, 3.384, 17.998], [-14.847, 2.252, 18.141], [-12.107, 2.426, 15.775], [-13.063, 0.112, 16.381], [-9.201, 2.73, 19.017], [-11.328, 1.797, 19.09], [-8.804, 3.118, 15.634], [-6.675, 0.631, 15.936], [-5.085, 1.047, 19.276], [-8.223, 0.712, 19.532], [-5.84, 2.99, 18.313], [-7.132, -6.136, 14.083], [-9.931, -6.448, 13.951], [-12.727, -6.838, 14.007], [-3.476, -3.081, 14.115], [-6.391, -3.408, 13.979], [-9.225, -3.605, 13.783], [-11.987, -4.048, 14.062], [-14.832, -4.363, 14.131], [-0.033, -0.012, 14.042], [-2.801, -0.315, 13.848], [-5.6, -0.663, 13.934], [-8.442, -0.892, 14.042], [-11.346, -1.196, 14.05], [-5.019, 2.172, 13.884], [-7.737, 1.849, 13.896], [-13.07, -2.764, 11.636], [-8.831, -7.678, 11.636], [-11.657, -7.985, 11.636], [-9.538, 0.307, 11.636], [-12.364, 0.0, 11.636], [-8.125, -4.914, 11.636], [-10.951, -5.221, 11.636], [-13.777, -5.528, 11.636], [-6.005, 3.378, 11.636], [-1.766, -1.536, 11.636], [-4.592, -1.843, 11.636], [-7.418, -2.15, 11.636], [-10.244, -2.457, 11.636], [-3.886, 0.921, 11.636], [-6.712, 0.614, 11.636], [-12.01, -3.992, 9.239], [-14.836, -4.3, 9.239], [-7.065, 4.607, 9.239], [-8.478, -0.921, 9.239], [-11.304, -1.228, 9.239], [-7.065, -6.142, 9.239], [-9.891, -6.449, 9.239], [-12.717, -6.756, 9.239], [-4.946, 2.15, 9.239], [-7.772, 1.843, 9.239], [-3.532, -3.071, 9.239], [-6.358, -3.378, 9.239], [-9.184, -3.685, 9.239], [-2.826, -0.307, 9.239], [-5.652, -0.614, 9.239], [-10.951, -5.221, 7.0], [-13.777, -5.528, 7.0], [-6.005, 3.378, 7.0], [-7.418, -2.15, 7.0], [-10.244, -2.457, 7.0], [-13.07, -2.764, 7.0], [-8.831, -7.678, 7.0], [-11.657, -7.985, 7.0], [-3.886, 0.921, 7.0], [-6.712, 0.614, 7.0], [-9.538, 0.307, 7.0], [-5.299, -4.607, 7.0], [-8.125, -4.914, 7.0], [-1.766, -1.536, 7.0], [-4.592, -1.843, 7.0]]}, "structure_after_dft": {"cell_A": [[-7.065, 4.607, 0.0], [-10.597, -9.213, 0.0], [0.0, 0.0, 26.532]], "symbols": ["Ge", "Ge", "S", "S", "Ge", "Ge", "S", "S", "Ge", "Ge", "S", "S", "Ge", "Ge", "S", "S", "Ge", "Ge", "S", "S", "Ge", "Ge", "S", "S", "Ge", "Ge", "S", "S", "Ta", "Ta", "Ta", "Ta", "Ta", "Ta", "Ta", "Ta", "Ta", "Ta", "Ta", "Ta", "Ta", "Ta", "Ta", "Ta", "Ta", "Ta", "Ta", "Ta", "Ta", "Ta", "Ta", "Ta", "Ta", "Ta", "Ta", "Ta", "Ta", "Ta", "Ta", "Ta", "Ta", "Ta", "Ta", "Ta", "Ta", "Ta", "Ta", "Ta", "Ta", "Ta", "Ta", "Ta", "Ta", "Ta", "Ta", "Ta", "Ta", "Ta", "Ta", "Ta", "Ta", "Ta", "Ta", "Ta", "Ta", "Ta", "Ta", "Ta"], "positions_A": [[-22.05, -4.083, 16.058], [-20.564, -1.067, 18.194], [-21.616, -4.295, 18.289], [-20.77, -0.845, 15.654], [-18.769, -3.392, 16.004], [-16.278, -2.225, 17.965], [-18.435, -3.26, 18.156], [-16.003, -3.237, 15.684], [-17.577, -0.13, 16.054], [-17.838, 4.65, 18.103], [-18.455, 0.238, 18.176], [-17.172, 4.547, 15.695], [-16.822, -6.733, 16.246], [-12.687, -2.333, 18.268], [-14.536, -3.634, 18.978], [-12.622, -2.335, 15.755], [-15.567, 2.136, 16.217], [-14.095, 3.907, 18.517], [-16.189, 2.821, 18.374], [-12.267, 2.136, 15.702], [-14.952, -0.227, 16.208], [-11.071, 2.991, 19.885], [-13.019, 2.0, 19.052], [-8.992, 2.966, 15.662], [-6.999, 0.075, 16.077], [-5.72, 1.21, 19.672], [-9.443, 1.576, 19.081], [-6.224, 3.03, 18.381], [-7.108, -6.168, 14.035], [-9.947, -6.409, 14.024], [-12.668, -6.776, 13.957], [-3.521, -3.038, 13.983], [-6.445, -3.47, 13.95], [-9.253, -3.632, 13.922], [-12.042, -3.971, 14.024], [-14.859, -4.3, 13.876], [0.043, -0.09, 14.086], [-2.843, -0.238, 13.955], [-5.593, -0.692, 13.946], [-8.491, -0.924, 14.027], [-11.349, -1.219, 13.982], [-4.892, 2.21, 14.014], [-7.701, 1.792, 13.943], [-13.07, -2.764, 11.606], [-8.831, -7.678, 11.606], [-11.657, -7.985, 11.606], [-9.538, 0.307, 11.606], [-12.364, 0.0, 11.606], [-8.125, -4.914, 11.606], [-10.951, -5.221, 11.606], [-13.777, -5.528, 11.606], [-6.005, 3.378, 11.606], [-1.766, -1.536, 11.606], [-4.592, -1.843, 11.606], [-7.418, -2.15, 11.606], [-10.244, -2.457, 11.606], [-3.886, 0.921, 11.606], [-6.712, 0.614, 11.606], [-12.01, -3.992, 9.286], [-14.836, -4.3, 9.286], [-7.065, 4.607, 9.286], [-8.478, -0.921, 9.286], [-11.304, -1.228, 9.286], [-7.065, -6.142, 9.286], [-9.891, -6.449, 9.286], [-12.717, -6.756, 9.286], [-4.946, 2.15, 9.286], [-7.772, 1.843, 9.286], [-3.532, -3.071, 9.286], [-6.358, -3.378, 9.286], [-9.184, -3.685, 9.286], [-2.826, -0.307, 9.286], [-5.652, -0.614, 9.286], [-10.951, -5.221, 7.024], [-13.777, -5.528, 7.024], [-6.005, 3.378, 7.024], [-7.418, -2.15, 7.024], [-10.244, -2.457, 7.024], [-13.07, -2.764, 7.024], [-8.831, -7.678, 7.024], [-11.657, -7.985, 7.024], [-3.886, 0.921, 7.024], [-6.712, 0.614, 7.024], [-9.538, 0.307, 7.024], [-5.299, -4.607, 7.024], [-8.125, -4.914, 7.024], [-1.766, -1.536, 7.024], [-4.592, -1.843, 7.024]]}}, {"contact_thickness": "5 planes", "contact_strains": [0.0044, -0.0157], "area_A2": 113.91, "weight": 0.5, "values": {"electron_barrier_eV": 1.164, "hole_barrier_eV": 1.236, "work_function_of_slab_underside_eV": 5.0, "vacuum_level_change_on_adding_sheet_eV": -0.285, "rigid_work_of_separation_J_per_m2": 4.895, "spacing_between_outer_planes_A": 1.866}, "largest_force_eV_per_A": 0.022, "structure_from_learned_potential": {"cell_A": [[-7.065, 4.607, 0.0], [-10.597, -9.213, 0.0], [0.0, 0.0, 28.68]], "symbols": ["Ge", "Ge", "S", "S", "Ge", "Ge", "S", "S", "Ge", "Ge", "S", "S", "Ge", "Ge", "S", "S", "Ge", "Ge", "S", "S", "Ge", "Ge", "S", "S", "Ge", "Ge", "S", "S", "Ta", "Ta", "Ta", "Ta", "Ta", "Ta", "Ta", "Ta", "Ta", "Ta", "Ta", "Ta", "Ta", "Ta", "Ta", "Ta", "Ta", "Ta", "Ta", "Ta", "Ta", "Ta", "Ta", "Ta", "Ta", "Ta", "Ta", "Ta", "Ta", "Ta", "Ta", "Ta", "Ta", "Ta", "Ta", "Ta", "Ta", "Ta", "Ta", "Ta", "Ta", "Ta", "Ta", "Ta", "Ta", "Ta", "Ta", "Ta", "Ta", "Ta", "Ta", "Ta", "Ta", "Ta", "Ta", "Ta", "Ta", "Ta", "Ta", "Ta", "Ta", "Ta", "Ta", "Ta", "Ta", "Ta", "Ta", "Ta", "Ta", "Ta", "Ta", "Ta", "Ta", "Ta", "Ta"], "positions_A": [[-25.885, -9.357, 18.331], [-24.807, -6.456, 20.518], [-26.215, -8.378, 20.495], [-24.709, -6.51, 18.068], [-22.356, -8.798, 18.555], [-21.438, -5.808, 20.516], [-22.829, -7.741, 20.64], [-21.617, -5.956, 18.068], [-24.231, -4.064, 18.676], [-21.406, -0.987, 21.227], [-23.213, -2.486, 21.313], [-21.074, -3.178, 18.238], [-19.792, -8.511, 18.525], [-17.76, -5.666, 20.595], [-19.591, -7.27, 20.533], [-17.238, -6.203, 18.143], [-18.57, -3.472, 18.584], [-18.043, -1.189, 21.275], [-19.722, -2.568, 21.68], [-18.387, -1.04, 18.306], [-15.786, -3.201, 18.213], [-13.91, -1.976, 21.246], [-15.834, -3.132, 20.447], [-13.379, -1.274, 18.94], [-14.029, -5.292, 18.515], [-10.297, -2.111, 20.392], [-12.07, -3.521, 21.172], [-10.445, -2.53, 17.962], [-7.04, -6.241, 16.347], [-9.879, -6.401, 16.4], [-12.692, -6.692, 16.315], [-3.541, -3.053, 16.397], [-6.36, -3.454, 16.343], [-9.168, -3.68, 16.23], [-11.981, -4.012, 16.445], [-14.743, -4.333, 16.219], [0.042, 0.017, 16.331], [-2.754, -0.198, 16.342], [-5.655, -0.625, 16.38], [-8.534, -0.932, 16.422], [-11.366, -1.224, 16.186], [-4.956, 2.171, 16.448], [-7.839, 1.794, 16.321], [-13.07, -2.764, 13.999], [-8.831, -7.678, 13.999], [-11.657, -7.985, 13.999], [-9.538, 0.307, 13.999], [-12.364, 0.0, 13.999], [-8.125, -4.914, 13.999], [-10.951, -5.221, 13.999], [-13.777, -5.528, 13.999], [-6.005, 3.378, 13.999], [-1.766, -1.536, 13.999], [-4.592, -1.843, 13.999], [-7.418, -2.15, 13.999], [-10.244, -2.457, 13.999], [-3.886, 0.921, 13.999], [-6.712, 0.614, 13.999], [-12.01, -3.992, 11.633], [-14.836, -4.3, 11.633], [-7.065, 4.607, 11.633], [-8.478, -0.921, 11.633], [-11.304, -1.228, 11.633], [-7.065, -6.142, 11.633], [-9.891, -6.449, 11.633], [-12.717, -6.756, 11.633], [-4.946, 2.15, 11.633], [-7.772, 1.843, 11.633], [-3.532, -3.071, 11.633], [-6.358, -3.378, 11.633], [-9.184, -3.685, 11.633], [-2.826, -0.307, 11.633], [-5.652, -0.614, 11.633], [-10.951, -5.221, 9.233], [-13.777, -5.528, 9.233], [-6.005, 3.378, 9.233], [-7.418, -2.15, 9.233], [-10.244, -2.457, 9.233], [-13.07, -2.764, 9.233], [-8.831, -7.678, 9.233], [-11.657, -7.985, 9.233], [-3.886, 0.921, 9.233], [-6.712, 0.614, 9.233], [-9.538, 0.307, 9.233], [-5.299, -4.607, 9.233], [-8.125, -4.914, 9.233], [-1.766, -1.536, 9.233], [-4.592, -1.843, 9.233], [-9.891, -6.449, 7.0], [-12.717, -6.756, 7.0], [-4.946, 2.15, 7.0], [-6.358, -3.378, 7.0], [-9.184, -3.685, 7.0], [-12.01, -3.992, 7.0], [-14.836, -4.3, 7.0], [-7.065, 4.607, 7.0], [-2.826, -0.307, 7.0], [-5.652, -0.614, 7.0], [-8.478, -0.921, 7.0], [-11.304, -1.228, 7.0], [-7.065, -6.142, 7.0], [-7.772, 1.843, 7.0], [-3.532, -3.071, 7.0]]}, "structure_after_dft": {"cell_A": [[-7.065, 4.607, 0.0], [-10.597, -9.213, 0.0], [0.0, 0.0, 28.68]], "symbols": ["Ge", "Ge", "S", "S", "Ge", "Ge", "S", "S", "Ge", "Ge", "S", "S", "Ge", "Ge", "S", "S", "Ge", "Ge", "S", "S", "Ge", "Ge", "S", "S", "Ge", "Ge", "S", "S", "Ta", "Ta", "Ta", "Ta", "Ta", "Ta", "Ta", "Ta", "Ta", "Ta", "Ta", "Ta", "Ta", "Ta", "Ta", "Ta", "Ta", "Ta", "Ta", "Ta", "Ta", "Ta", "Ta", "Ta", "Ta", "Ta", "Ta", "Ta", "Ta", "Ta", "Ta", "Ta", "Ta", "Ta", "Ta", "Ta", "Ta", "Ta", "Ta", "Ta", "Ta", "Ta", "Ta", "Ta", "Ta", "Ta", "Ta", "Ta", "Ta", "Ta", "Ta", "Ta", "Ta", "Ta", "Ta", "Ta", "Ta", "Ta", "Ta", "Ta", "Ta", "Ta", "Ta", "Ta", "Ta", "Ta", "Ta", "Ta", "Ta", "Ta", "Ta", "Ta", "Ta", "Ta", "Ta"], "positions_A": [[-26.176, -9.629, 18.547], [-24.786, -6.109, 20.587], [-26.309, -7.681, 21.238], [-24.906, -6.693, 17.986], [-22.441, -8.576, 18.578], [-21.354, -5.736, 20.534], [-22.864, -7.605, 20.653], [-21.638, -5.881, 18.066], [-24.238, -4.015, 18.519], [-21.355, -0.985, 21.248], [-23.123, -2.554, 21.257], [-21.106, -3.051, 18.224], [-19.748, -8.553, 18.523], [-17.691, -5.703, 20.67], [-19.567, -7.235, 20.561], [-17.19, -6.208, 18.114], [-18.6, -3.539, 18.558], [-17.932, -0.982, 21.283], [-19.553, -2.455, 21.609], [-18.401, -1.08, 18.266], [-15.819, -3.14, 18.211], [-13.854, -1.814, 21.028], [-15.718, -3.12, 20.487], [-13.232, -1.203, 18.654], [-13.99, -5.218, 18.533], [-10.47, -1.883, 20.611], [-12.091, -3.471, 21.29], [-10.508, -2.641, 18.032], [-7.074, -6.207, 16.351], [-9.905, -6.369, 16.325], [-12.69, -6.704, 16.275], [-3.548, -3.02, 16.43], [-6.32, -3.459, 16.263], [-9.098, -3.671, 16.304], [-11.98, -4.012, 16.405], [-14.759, -4.309, 16.215], [0.029, 0.01, 16.326], [-2.738, -0.182, 16.333], [-5.682, -0.632, 16.359], [-8.56, -0.885, 16.331], [-11.369, -1.224, 16.292], [-4.957, 2.151, 16.391], [-7.853, 1.816, 16.28], [-13.07, -2.764, 13.963], [-8.831, -7.678, 13.963], [-11.657, -7.985, 13.963], [-9.538, 0.307, 13.963], [-12.364, 0.0, 13.963], [-8.125, -4.914, 13.963], [-10.951, -5.221, 13.963], [-13.777, -5.528, 13.963], [-6.005, 3.378, 13.963], [-1.766, -1.536, 13.963], [-4.592, -1.843, 13.963], [-7.418, -2.15, 13.963], [-10.244, -2.457, 13.963], [-3.886, 0.921, 13.963], [-6.712, 0.614, 13.963], [-12.01, -3.992, 11.635], [-14.836, -4.3, 11.635], [-7.065, 4.607, 11.635], [-8.478, -0.921, 11.635], [-11.304, -1.228, 11.635], [-7.065, -6.142, 11.635], [-9.891, -6.449, 11.635], [-12.717, -6.756, 11.635], [-4.946, 2.15, 11.635], [-7.772, 1.843, 11.635], [-3.532, -3.071, 11.635], [-6.358, -3.378, 11.635], [-9.184, -3.685, 11.635], [-2.826, -0.307, 11.635], [-5.652, -0.614, 11.635], [-10.951, -5.221, 9.29], [-13.777, -5.528, 9.29], [-6.005, 3.378, 9.29], [-7.418, -2.15, 9.29], [-10.244, -2.457, 9.29], [-13.07, -2.764, 9.29], [-8.831, -7.678, 9.29], [-11.657, -7.985, 9.29], [-3.886, 0.921, 9.29], [-6.712, 0.614, 9.29], [-9.538, 0.307, 9.29], [-5.299, -4.607, 9.29], [-8.125, -4.914, 9.29], [-1.766, -1.536, 9.29], [-4.592, -1.843, 9.29], [-9.891, -6.449, 7.033], [-12.717, -6.756, 7.033], [-4.946, 2.15, 7.033], [-6.358, -3.378, 7.033], [-9.184, -3.685, 7.033], [-12.01, -3.992, 7.033], [-14.836, -4.3, 7.033], [-7.065, 4.607, 7.033], [-2.826, -0.307, 7.033], [-5.652, -0.614, 7.033], [-8.478, -0.921, 7.033], [-11.304, -1.228, 7.033], [-7.065, -6.142, 7.033], [-7.772, 1.843, 7.033], [-3.532, -3.071, 7.033]]}}], "notes_on_the_results": {"notes": ["in the first cell, the atoms of the sheet's lowest plane lie from 1.67 to 4.40 Å over the contact's top plane, and the barriers are means over places that differ by up to 0.87 eV", "in the second cell, the atoms of the sheet's lowest plane lie from 1.66 to 2.33 Å over the contact's top plane, and the barriers are means over places that differ by up to 0.71 eV", "a bond in the sheet has changed by over 10%, so the barriers only say where the free sheet's edges would lie"]}, "run_times": ["starting structure from the learned potential PET-MAD, 2 runs (88 to 103 atoms): 114 to 126 s each on 16 vCPUs (AMD EPYC).", "r²SCAN+rVV10 relaxation in our DFT code, 2 runs (88 atoms): 2,138 to 3,347 s each on 16 vCPUs (AMD EPYC).", "r²SCAN+rVV10 single point in our DFT code, 2 runs (88 to 103 atoms): 120 to 298 s each on 60 vCPUs (AMD EPYC).", "r²SCAN+rVV10 single points on the whole and its two parts in our DFT code (88 atoms): 245 s on 16 vCPUs (AMD EPYC).", "r²SCAN+rVV10 relaxation in our DFT code (103 atoms): 849 s on 60 vCPUs (AMD EPYC).", "r²SCAN+rVV10 single points on the whole and its two parts in our DFT code (103 atoms): 489 s on 60 vCPUs (Intel Xeon)."]}